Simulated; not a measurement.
{"formula": "LiMoO2", "space_group": "C2/m", "property": "a calculation that gave no result", "of": {"calculation": "magnetocrystalline anisotropy", "settings": {"functional": "r2SCAN", "self-consistent": false}}, "method": {"name": "magnetocrystalline anisotropy, for the crystal as relaxed in r²SCAN+U (U = 2.7 eV on Mo)", "program": "dft"}, "notes": ["The remaining notes are on the crystal's structure and ground state.", "The gap in r²SCAN+U may be too narrow, but a U on Mo or W can also open a gap in a crystal that is really a metal.", "r²SCAN+U can choose the wrong magnetic order, or give one to a crystal that really has none."], "caution": "The crystal's structure or ground state is in some doubt; see the notes after the results.", "structure": {"cell": {"a": 5.376, "b": 3.006, "c": 5.342, "beta": 110.21}, "sites": [["Li", "2c", 0, 0, 0.5], ["Mo", "2b", 0, 0.5, 0], ["O", "4i", 0.2562, 0, 0.2428]], "relaxed_in": "r²SCAN+U (U = 2.7 eV on Mo)", "starting_structure": "a calculated one from the Materials Project"}, "ground_state": {"method": "r²SCAN+U", "program": "dft", "energy_above_hull_meV_per_atom": 0, "magnetic_order": "antiferromagnetic"}, "notes_on_the_results": {"notes": ["The anisotropy is not settled, since second variation couldn't be solved, and self-consistent runs alone aren't made for an order of so low a symmetry. The finest k-mesh has 75 points, with a smearing of 0.05 eV.", "The remaining notes are on the crystal's structure and ground state.", "The crystal's relaxation began in space group C2/m with 8 atoms in the primitive cell, and ended within 0.03 Å of a smaller cell in that group.", "The lowest calculated mixture of competing phases rests on the fitted energy of Mo, with which that metal's compounds are usually off by 0.1 eV for each of its atoms, and seldom by over 0.3. Alloys and other metal-rich compounds of Mo are left out in r²SCAN+U, and one of them might lower the mixture.", "In its magnetic order, a distortion shifts atoms by up to 0.08 Å, which is averaged out in the structure that is given.", "A U works against bonds between atoms of Mo or W, and favours moments in their place. In this crystal, atoms of Mo or W have moments, and their polyhedra share edges or faces. Not all such neighbours really bond. But if these do, their moments, their couplings and the gap may be false, and a form with shorter bonds may be more stable. An oxide may also seem much more stable than it is: of 36 with such moments, the U lowered the energy above the hull in 28, and by over 100 meV per atom in 11."]}, "run_times": {"this_calculation": ["r²SCAN single point with force-theorem magnetic anisotropy, stopped by an error (16 atoms, 75 k-points, spin-polarised): 28 s on 16 vCPUs (Intel Xeon).", "r²SCAN single point (16 atoms, 75 k-points, spin-polarised): 17 s on 16 vCPUs (AMD EPYC).", "pymatgen, Ewald sums of magnetic dipoles: 1 s on 4 vCPUs (Intel Xeon).", "Together these used 12 vCPU-minutes."]}}